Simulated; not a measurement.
{"defect": "B in place of Si", "passivant": "H", "place": "9.3 Å into the Si from interface 1, Si(001) under Si₃N₄", "stack": "Si₃N₄ on Si(001)", "series": ["H beside B on the Si site of Si in a stack of Si₃N₄ on Si(001), by its depth at interface 1, Si(001) under Si₃N₄"], "model": "The clean cell has 253 atoms and is 11.5 × 11.5 Å in the plane. It repeats 19 Å of Si and 10 Å of amorphous Si₃N₄, with no vacuum. In the plane the Si has r²SCAN's lattice constant (a = 5.444 Å). The film is one small network of about 2.9 g/cm³, which stands in for the glass. 12% of its atoms are H, which its band edges and permittivity leave out. The channel's atoms with one, two and three bonds to N number 1, 6 and 2 at interface 1, and 2, 5 and 3 at interface 2. The cell has one twofold N atom and one fourfold N atom. The cell is one of 48 networks that were annealed by switching bonds under a model of springs, with 18 H atoms on chosen sorts of site. The learned potential PET-MAD relaxed the lowest, and r²SCAN chose among eight for a low energy, a clean gap, a small field in the channel and a usual density. The cell was aged until 47 anneals and pushes with PET-MAD proposed nothing that r²SCAN put 0.01 eV lower. r²SCAN then relaxed its atoms and its period. A real interface has many local structures, and this is only one.", "method": "Plane-wave PAW DFT in our DFT code, with waves that fade out about a cutoff of 510 eV and end at 561, the one k-point (¼, ¼, ¼) and 0.01 eV of Gaussian smearing. The meta-GGA r²SCAN and the screened hybrid HSE06 each relaxed all the atoms, at a fixed lattice. The learned potential PET-MAD, which knows no charge, relaxed 46 starts of the bare defect and 74 with the passivant, and proposed their forms. Rough neutral single points, and then the relaxed states' orbitals, suggested which charges could be stable with the Fermi level between about -0.3 and 1.4 eV on HSE06's scale below. No charge past ±4 was tried, nor past ±2 in a cell that differs from the clean one only by an O atom or an added H. r²SCAN relaxed the likeliest forms, and any that were built by rule, with the charge +1, 0 or −1 when bare and 0, −1 or −2 with the passivant. In each charge that the bare defect or the passivated one held, it also relaxed any new form among the lowest two that another learned potential found from those forms and 32 or more distortions. For the bare and the passivated defect that search had two rounds, whose starts and forms are counted together, repeats included. The second had more and other distortions, and handed up to twice as many forms to r²SCAN. HSE06 relaxed the lowest of them, and further starts. Each charge's lowest state was then solved again with a free spin and a search for lower electronic states. A charge counts only if it stays at the defect, and its periodic images are removed by this study's own solution of Komsa and Pasquarello's model for layered dielectrics. The single points are only of the charges that HSE06 holds. So small a cell can't show a shallow level. A layer's band edges are calculated apart, in the same functional on a k-mesh, and lined up by the potential at its inner atoms. They are the bulk material's, and lack a thin layer's confinement, though a monolayer's are those of the lone sheet. A crystal's have r²SCAN's shift from spin–orbit coupling, which nothing else has, and a glass's lie in the tails of its bands. No energy has vibrations or temperature.", "known_errors": "Against 10 measured activation energies of H₂'s reaction with dangling bonds and of the H's loss, with zero-point terms, HSE06 was 0.35 eV off on average (16% of their size). That missed our marks, but beat predicting no change between like cases. The others' mean misses were: HISS 0.36 eV (17%), r²SCAN 0.39 eV (18%). At the Si and Ge of a channel, its barriers counted from H₂ in the gas were on average 0.33 eV too low (21%), and its energies to free an H atom 0.48 eV too high (18%). Some of the measured barriers count from H₂ dissolved in the oxide, which could move that first error by 0.1 eV (6%) either way. Those are all in Si, SiGe, SiC or SiO₂, and no other material's, passivant's or step's energy was checked. r²SCAN's anharmonic X–H stretches were on average 2.6% from 12 measured ones, some of them on free surfaces. That failed our check, as it did no better between like cases than predicting no change. Against 10 measured levels of dangling bonds at Si and SiC under SiO₂, HSE06 was 0.58 eV off on average (28% of the gap). That failed our check, as it did no better between like cases than predicting no change. On Si its +1/0 levels were on average 0.31 eV too low (28%), and its 0/−1 levels 0.13 eV too high (12%). On SiC those of a C adatom over a second-layer C, which may not be the measured centre, were 2.01 eV too high (62%). Against 46 measured levels of main-group defects in bulk crystals, placed in the middle of such stacks' channels, HSE06 gave a value for 43, and was 0.13 eV off on average (7% of the gap). That missed our marks, but beat predicting no change between like cases. Against 24 measured levels of transition metals placed likewise, HSE06 was 0.18 eV off on average (13% of the gap). That passed our check. Against 9 measured levels in insulators, which are less surely assigned, HSE06 gave a value for 7, and was 0.54 eV off on average (8% of the insulator's calculated gap), mostly too low. That missed our marks, but beat predicting no change between like cases. Against 36 measured valence offsets at insulators, HSE06 was 0.73 eV off on average (36% of their size), mostly too low. That missed our marks, but beat predicting no change between like cases. HSE06's isotropic hyperfine couplings were a median of 22% from 9 measured ones. That missed our marks, but beat predicting no change between like cases. This stack's HSE06 barrier for holes from Si into amorphous Si₃N₄, as a mean over its interfaces, is 0.43 eV (23%) under the median of 5 laboratories' measurements. This stack's HSE06 barrier for electrons from the valence edge of Si into amorphous Si₃N₄, as a mean over its interfaces, is 0.20 eV (6%) under one laboratory's measurement. At the nitride's K centre (a dangling bond on Si with three N behind it), HSE06 had the neutral's spin on that Si, as measured, at 6 of 6 sites, and the measured negative U at 2 of 6 sites (with no value at 1). The mean of its two levels was 1.22 eV too low (27% of the gap). This is no independent check. A 4×4 k-mesh moved r²SCAN's formation energies of seven defects by up to 0.03 eV (about 1%) in a stack on Si that is 12 Å wide, and a Si vacancy's by 0.18 eV (about 5%) in one of 11 Å. The search for forms had one round unless the method says two, and it can miss a lower one, above all in a glass. After one round, a harder search put some charge over 0.1 eV lower in r²SCAN in 18 of 70 random defects, by 0.55 eV on average (19% of those formation energies) and up to 1.3. After two, a third round did so in 8 of 50 others, by 0.47 eV on average (23% of those formation energies) and up to 1.0. A state with fewer than two unpaired electrons had our DFT code's light search for lower electronic states, and its standard one lowered none of 180 such states. In 139 defects, VASP's r²SCAN levels on the same structures differed by 0.02 eV on average (0.8% of the first layer's HSE06 gap). In 73 cases drawn at random, a wider search from another seed found a passivated form over 0.1 eV lower in r²SCAN for 21, by up to 3.44 eV (74% of its binding energy). In 69 cases, VASP's r²SCAN binding energy on the same structures differed by 0.03 eV on average (0.5%).", "notes": ["The lone interstitial: In HSE06's charge +1 it brings the new bonds Si55–H254 and Si65–H254. In HSE06's charge −1 it brings the new bond Si55–H254.", "Bare: None of the other charges that were tried gave HSE06 a deep level in that range. This cell can't show a shallow level.", "With the passivant: At a level outside the gap of Si, one of the two charges would in time give its carrier to those bands. It stays at the defect here, since this thin cell's gap is wider or its own atoms hold it."], "conventions": "Edges, levels and orbitals count from each functional's own valence edge of Si, where that layer comes nearest to the bare defect, though a lone interstitial inside that layer counts from the edge at its own place. A built-in field makes that edge vary with depth, which moves any energy that changes the charge. A binding energy is what it takes to remove the passivant, and a reaction energy is negative where passivation gives energy off. An energy at an edge or at mid-gap has the Fermi level there in Si, and each defect in its lowest held charge. Atoms keep their numbers in the clean stack, added ones follow those, and z runs across the layers. Each near atom is at its periodic image nearest the defect, so a bond may cross the cell's edge. An IAO charge is an atom's charge in our DFT code's intrinsic atomic orbitals.", "band_edges_eV": {"HSE06": {"Si": {"valence": 0.0, "conduction": 1.13}, "amorphous Si₃N₄": {"valence": -1.57, "conduction": 2.87}}, "HISS": {"Si": {"valence": 0.0, "conduction": 1.41}, "amorphous Si₃N₄": {"valence": -1.86, "conduction": 3.42}}, "TASK": {"Si": {"valence": 0.0, "conduction": 1.0}, "amorphous Si₃N₄": {"valence": -1.46, "conduction": 3.05}}, "r²SCAN": {"Si": {"valence": 0.0, "conduction": 0.76}, "amorphous Si₃N₄": {"valence": -1.23, "conduction": 2.32}}, "G₀W₀ from HSE06, in the bulk crystal, on HSE06's scale, with no like correction to the defect's levels": {"known_error": "G₀W₀'s edges aren't shown to be better than the hybrids'. It has no vertex terms or vibrations, its gap of Si is 1.41 eV, or 26% over the 1.12 measured at room temperature, and a start from r²SCAN made seven crystals' gaps 6 to 15% narrower.", "Si": {"valence": -0.55, "conduction": 0.86}}}, "binding_energy_eV": {"against a free H atom": {"with both in charge −1": {"HSE06": 1.15, "HISS": 1.16, "r²SCAN": 1.33}, "at the valence edge": {"HSE06": 2.44, "HISS": 2.74, "r²SCAN": 2.28}, "at mid-gap": {"HSE06": 1.88, "HISS": 2.04, "r²SCAN": 1.91}, "at the conduction edge": {"HSE06": 1.31, "HISS": 1.34, "r²SCAN": 1.53}}, "against interstitial H, as found at one place 8.5 Å into the Si": {"at the valence edge, where HSE06 gives that the charge +1": {"HSE06": 0.92, "r²SCAN": 0.91}, "at mid-gap, where HSE06 gives that the charge +1": {"HSE06": 0.92, "r²SCAN": 0.91}, "at the conduction edge, where HSE06 gives that the charge −1": {"HSE06": 0.38, "r²SCAN": 0.63}}}, "reaction_energy_at_mid-gap_eV": {"exchanging atoms with H₂ molecules": {"HSE06": 0.39, "HISS": 0.22, "r²SCAN": 0.43}}, "effect on the gap of Si": {"bare, it has the charge −1 across the gap, as a fixed charge or an ionised acceptor; with the passivant, it is neutral across the gap": ["HSE06", "HISS", "TASK", "r²SCAN"]}, "lowest_held_charges_as_the_Fermi_level_rises_through_that_gap": {"bare": {"HSE06": ["−1"], "HISS": ["−1"], "TASK": ["−1"], "r²SCAN": ["−1"]}, "passivated": {"HSE06": ["0"], "HISS": ["0"], "TASK": ["0"], "r²SCAN": ["0"]}}, "charge_transition_levels_eV": {"bare": "No deep level was found.", "passivated": {"0/−1": {"HSE06": 1.28, "HISS": 1.58, "TASK": 1.13, "r²SCAN": 0.95}}}, "agreement_of_the_functionals": {"spread_of_the_binding_energy_at_mid-gap": "0.16 eV, or 9% of HSE06's binding energy", "all_give_the_reaction_with_the_elements_one_sign": true}, "bare_at_mid-gap_in_HSE06": [{"charge": "−1", "net_spin_moment_mu_B": 0, "atoms": [{"atom": "B254", "bonds_angstrom": {"Si46": 2.075, "Si67": 2.084, "Si52": 2.096, "Si65": 2.11}, "bond_angles_degrees": [108.1, 108.1, 108.4, 110.0, 110.4, 111.8], "iao_charge": -0.78}], "new_bonds_angstrom": {"Si46–B254": 2.07, "Si52–B254": 2.1, "Si65–B254": 2.11, "Si67–B254": 2.08}, "largest_move_of_a_host_atom_angstrom": {"within 5 Å": 0.28, "beyond": 0.06}, "included_correction_for_periodic_images_eV": 0.07}], "passivated_in_HSE06": [{"charge": "0", "net_spin_moment_mu_B": 0, "atoms": [{"atom": "B254", "bonds_angstrom": {"H255": 1.356, "Si46": 2.058, "Si67": 2.064, "Si52": 2.078}, "bond_angles_degrees": [97.3, 105.8, 108.7, 114.2, 114.3, 114.6], "iao_charge": -0.6}, {"atom": "H255", "bonds_angstrom": {"B254": 1.356, "Si65": 1.632}, "bond_angles_degrees": [165.3], "iao_charge": -0.02}], "new_bonds_angstrom": {"Si46–B254": 2.06, "Si52–B254": 2.08, "Si65–H255": 1.63, "Si67–B254": 2.06, "B254–H255": 1.36}, "largest_move_of_a_host_atom_angstrom": {"within 5 Å": 0.25, "beyond": 0.05}, "included_correction_for_periodic_images_eV": 0.0, "near_atoms_angstrom": {"H255": [-0.02, -0.49, 0.46], "B254": [0.02, 0.49, -0.46], "Si67": [0.02, 2.09, 0.85], "Si65": [0.04, -1.92, 1.26], "Si52": [-1.72, 0.3, -1.58], "Si46": [1.76, 0.29, -1.55], "Si81": [-1.85, 2.12, 2.28], "Si80": [-1.94, -1.76, 2.53], "Si56": [0.02, -3.64, -0.32], "Si74": [2.02, -1.71, 2.54], "Si76": [1.92, 2.2, 2.27], "Si60": [-3.75, 0.23, -0.3], "Si58": [3.83, 0.26, -0.33], "Si38": [1.85, -1.61, -2.96], "Si44": [-1.85, -1.6, -3.02], "Si40": [1.86, 2.23, -2.92], "Si57": [0.0, 4.16, -0.28], "Si45": [-1.87, 2.21, -3.0], "Si88": [-1.89, 0.24, 3.72]}}, {"charge": "−1", "net_spin_moment_mu_B": 1, "atoms": [{"atom": "B254", "bonds_angstrom": {"H255": 1.283, "Si67": 2.039, "Si46": 2.041, "Si52": 2.053}, "bond_angles_degrees": [102.3, 104.1, 106.3, 113.5, 114.1, 115.0], "iao_charge": -0.73}, {"atom": "H255", "bonds_angstrom": {"B254": 1.283, "Si65": 1.82}, "bond_angles_degrees": [175.2], "iao_charge": 0.01}, {"atom": "Si65", "bonds_angstrom": {"H255": 1.82, "Si56": 2.316, "Si80": 2.318, "Si74": 2.323}, "bond_angles_degrees": [99.9, 100.6, 104.0, 114.8, 116.4, 117.2], "iao_charge": 0.04, "iao_charge_in_the_clean_stack": 0.0}], "new_bonds_angstrom": {"Si46–B254": 2.04, "Si52–B254": 2.05, "Si65–H255": 1.82, "Si67–B254": 2.04, "B254–H255": 1.28}, "largest_move_of_a_host_atom_angstrom": {"within 5 Å": 0.37, "beyond": 0.06}, "hirshfeld_spins": {"Si65": 0.27, "B254": 0.1}, "hyperfine_couplings_MHz": [{"atom": "Si65", "isotope": "Si-29", "isotropic": -168.1, "principal_values": [-246.3, -129.4, -128.6]}, {"atom": "B254", "isotope": "B-11", "isotropic": 77.5, "principal_values": [68.8, 69.2, 94.5]}, {"atom": "Si83", "isotope": "Si-29", "isotropic": -51.4, "principal_values": [-55.1, -50.9, -48.1]}, {"atom": "H255", "isotope": "H-1", "isotropic": -5.1, "principal_values": [-20.6, -20.6, 26.0]}], "localised_orbitals": [{"eV": 1.15, "spin": "up", "filling": 1.0, "share_on_the_near_atoms": 0.6, "largest_shares": {"Si65": 0.23, "H255": 0.08, "B254": 0.08, "Si83": 0.04}}], "included_correction_for_periodic_images_eV": 0.06}], "hydrogen's_vibrations_in_r²SCAN": {"charge": "0", "harmonic_modes_of_its_H_with_all_other_atoms_held_per_cm": [459, 527, 1832], "their_zero_point_energy_eV": {"H": 0.175, "D": 0.124}}, "higher_forms_with_the_passivant": {"charge 0": {"r²SCAN": [{"eV_higher": 0.08, "net_spin_moment_mu_B": 0, "new_bonds_angstrom": {"Si46–B254": 2.06, "Si52–H255": 1.62, "Si65–B254": 2.1, "Si67–B254": 2.07, "B254–H255": 1.34}}, {"eV_higher": 0.14, "net_spin_moment_mu_B": 0, "new_bonds_angstrom": {"Si46–B254": 2.07, "Si52–B254": 2.09, "Si65–B254": 2.08, "Si67–H255": 1.61, "B254–H255": 1.34}}, {"eV_higher": 0.42, "net_spin_moment_mu_B": 0, "new_bonds_angstrom": {"Si46–B254": 2.09, "Si52–B254": 2.1, "Si65–B254": 2.04, "Si65–H255": 1.65, "Si67–B254": 2.09, "Si80–H255": 1.57}, "broken_bonds_angstrom": {"Si65–Si80": 3.16}}, {"eV_higher": 0.54, "net_spin_moment_mu_B": 0, "new_bonds_angstrom": {"Si46–B254": 2.09, "Si52–B254": 2.1, "Si65–B254": 2.12, "Si67–B254": 2.04, "Si67–H255": 1.61, "Si81–H255": 1.57}, "broken_bonds_angstrom": {"Si67–Si81": 3.1}}]}, "charge −1": {"r²SCAN": [{"eV_higher": 0.12, "net_spin_moment_mu_B": 1, "new_bonds_angstrom": {"Si46–B254": 2.04, "Si52–H255": 1.74, "Si65–B254": 2.07, "Si67–B254": 2.06, "B254–H255": 1.31}}, {"eV_higher": 0.48, "net_spin_moment_mu_B": 1, "new_bonds_angstrom": {"Si46–B254": 2.06, "Si52–B254": 2.09, "Si65–B254": 2.05, "Si65–H255": 1.65, "Si67–B254": 2.08, "Si80–H255": 1.62}, "broken_bonds_angstrom": {"Si65–Si80": 3.26}}, {"eV_higher": 0.84, "net_spin_moment_mu_B": 1, "new_bonds_angstrom": {"Si46–B254": 2.06, "Si52–B254": 2.08, "Si65–B254": 2.13, "Si65–H255": 1.61, "Si67–B254": 2.09}}]}}, "run_times": ["r²SCAN relaxation in our DFT code, 24 runs (253 to 254 atoms): 48 to 325 s each on 16 vCPUs (AMD EPYC, Intel Xeon).", "search of the defect's forms with the learned potential PET-MAD, 6 runs (253 to 254 atoms): 229 to 1,006 s each on 16 vCPUs (AMD EPYC, Intel Xeon).", "r²SCAN single point with a search for lower states in our DFT code, 4 runs (253 to 254 atoms): 81 to 164 s each on 16 vCPUs (AMD EPYC).", "r²SCAN rough single points on the proposed forms in our DFT code, 10 runs (253 to 254 atoms): 26 to 130 s each on 16 vCPUs (AMD EPYC, AMD EPYC 9755, Intel Xeon, Intel Xeon 6975P-C).", "r²SCAN relaxation in our DFT code, 30 runs (253 to 254 atoms): 10 to 24 s each on one H100.", "relaxations with a learned potential, and not DFT, 14 runs (253 to 254 atoms): 5 to 11 s each on one shared H100.", "r²SCAN single point with a search for lower states in our DFT code, 4 runs (253 to 254 atoms): 12 to 16 s each on one H100.", "HSE06 relaxation in our DFT code (253 atoms): 280 s on 16 vCPUs (AMD EPYC).", "HSE06 single point with a search for lower states in our DFT code (253 atoms): 389 s on 32 vCPUs (AMD EPYC).", "HSE06 relaxation in our DFT code, 8 runs (253 to 254 atoms): 14 to 29 s each on one H100.", "HSE06 single point with a search for lower states in our DFT code, 4 runs (253 to 254 atoms): 31 to 40 s each on one H100.", "HISS single point with a search for lower states in our DFT code, 3 runs (253 to 254 atoms): 45 to 57 s each on one H100.", "HISS single point with a search for lower states in our DFT code (253 atoms): 376 s on 32 vCPUs (AMD EPYC).", "TASK single point with a search for lower states in our DFT code, 3 runs (253 to 254 atoms): 11 to 15 s each on one H100.", "TASK single point with a search for lower states in our DFT code (253 atoms): 80 s on 16 vCPUs (AMD EPYC).", "r²SCAN displacements of hydrogen in our DFT code (254 atoms): 224 s on 16 vCPUs (AMD EPYC 9755).", "HSE06 relaxation in our DFT code (254 atoms): 26 s on one H200.", "HSE06 single point with a search for lower states in our DFT code, 2 runs (254 atoms): 33 s each on one H200."]}